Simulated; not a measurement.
{"formula": "KPbBiBr6", "space_group": "P-31c", "property": "refractive index and optical absorption", "method": {"name": "r²SCAN with spin–orbit coupling, by independent particles, with the shift that would give HSE06's gap without the coupling, and without excitons, local fields or phonons", "program": "dft", "known_error": "In our tests it missed 15 measured gaps of compounds of Tl, Pb or Bi by 0.4 eV on average, mostly too low, and eight refractive indices were 4% too high."}, "notes": ["Each transition is smeared by 0.1 eV, which limits how well an onset is placed.", "In our tests on five halides of Tl or Pb, HSE06's gap with the coupling was 0.4 to 1.0 eV narrower than the measured one.", "The remaining notes are on the crystal's structure and ground state.", "Without spin–orbit coupling, the gap in r²SCAN+rVV10 of a compound of Pb, Bi or Po can be far wider than the real one, as it is in PbTe and Bi₂Te₃.", "With spin–orbit coupling a gap in r²SCAN+rVV10 is usually too narrow, so it needn't be nearer the real one than the gap without."], "structure": {"cell": {"a": 7.566, "c": 13.587}, "sites": [["K", "2b", 0, 0, 0], ["Pb", "2c", "1/3", "2/3", 0.25], ["Bi", "2d", "2/3", "1/3", 0.25], ["Br", "12i", 0.0158, 0.3716, 0.6257]], "relaxed_in": "r²SCAN+rVV10", "starting_structure": "a calculated one from the Alexandria database"}, "values": {"refractive_index_at_long_wavelengths": 2.1, "electronic_permittivity": 4.4, "refractive_index_at_589_nm": 2.25, "refractive_index_at_589_nm_by_polarisation": {"across c": 2.26, "along c": 2.21}, "birefringence_at_long_wavelengths": 0.034, "birefringence_at_589_nm": 0.047, "abbe_number": 8.4, "onset_of_direct_absorption_at_1_per_μm_eV": 3.0, "onset_above_band_gap_eV": 0.11, "onset_of_direct_absorption_at_10_per_μm_eV": 3.23, "direct_absorption_at_589_nm_per_μm": 0, "efficiency_of_an_ideal_solar_cell_0.5_μm_thick_by_direct_absorption_percent": 4.7}, "ground_state": {"method": "r²SCAN+rVV10", "program": "dft", "energy_above_hull_meV_per_atom": 33, "magnetic_order": "none"}, "notes_on_the_results": {"notes": ["Every transition is moved up by 0.41 eV, which without the coupling would make the least direct gap 3.77 eV, as in HSE06. The coupling narrows r²SCAN's least direct gap by 0.88 eV, to 2.48 eV, which the shift makes 2.89 eV. It narrows r²SCAN's band gap by 0.88 eV, and the same change turns the 3.77 eV in HSE06 into 2.89 eV.", "All polarisations reach 1 per μm together, at 3.00 eV.", "Up to 10 eV, the mean ε₂, smoothed by 0.1 eV, has peaks of 4.3 at 3.4 eV, 5.9 at 4.3 eV, 5.9 at 5.2 eV and 6.3 at 6.0 eV.", "Sunlight (AM1.5G) offers 2.5 mA/cm² above the band gap of 2.89 eV, of which a film 500 nm thick on a mirror, with no reflection at its front, absorbs 2.0. With only the radiative loss of a perfect absorber with that gap, a film's efficiency would be 4.7%.", "Without the coupling, by the same functional and shift, absorption would reach 1 per μm at 3.99 eV, which is 0.22 eV above its band gap of 3.77 eV; the spread between polarisations would be 0.14 eV; the index at 589 nm would be 2.13; the Abbe number would be 14.7; a film's efficiency would be 0.1%."]}, "run_times": {"this_property": ["r²SCAN single point, 2 runs (18 atoms): 6 s (18 k-points) and 10 s (75 k-points) on 4 vCPUs (AMD EPYC).", "r²SCAN single point with band energies (18 atoms, 18 k-points, bands at 30 k-points): 9 s on 16 vCPUs (Intel Xeon).", "r²SCAN single point with band energies (18 atoms, 18 k-points, bands at 3 k-points): 6 s on 4 vCPUs (AMD EPYC).", "HSE06 single point with band energies (18 atoms, 12 k-points, bands at 2 k-points): 15 s on 16 vCPUs (AMD EPYC).", "r²SCAN+SOC single point with band energies (18 atoms, 18 k-points, with a search for the band edges over many further k-points): 7 s on 16 vCPUs (AMD EPYC).", "r²SCAN+SOC single point with independent-particle optics (18 atoms, 48 k-points, 1,296-point k-mesh for the optics, 388 bands): 22 min on 16 vCPUs (Intel Xeon).", "r²SCAN single point with independent-particle optics (18 atoms, 48 k-points, 1,296-point k-mesh for the optics, 194 bands): 87 s on 16 vCPUs (Intel Xeon).", "r²SCAN single point with independent-particle optics (18 atoms, 32 k-points, 194 bands, k·p interpolation between the k-points): 72 s on 4 vCPUs (AMD EPYC).", "Together these used 6.4 vCPU-hours."]}}